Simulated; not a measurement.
{"formula": "Rb2GeF6", "space_group": "P-3m1", "property": "elastic stiffness", "method": {"name": "r²SCAN, from the stresses under strains of about 1% with the atoms relaxed, at 0 K", "program": "dft", "known_error": "In our tests of r²SCAN on semiconductors and insulators without moments, the bulk modulus was typically 6% from the measured one (167 crystals), and the shear modulus 4%, mostly too high (57)."}, "notes": ["The constants are the independent ones, in Voigt's notation, with x along a and y in the plane of a and b.", "The first three moduli are a polycrystal's, as Hill's means of Reuss's and Voigt's bounds, and they give the sound speeds and the Debye temperature. The hydrostatic bulk modulus is a single crystal's, in the limit of zero pressure. The minimum conductivity is Cahill's estimate of what vibrations alone would carry in the same solid fully disordered, at high temperature, and isn't the crystal's.", "An elastically stable crystal can still have unstable vibrations.", "The remaining notes are on the crystal's structure and ground state.", "The gap of a halide in r²SCAN is typically 25 to 35% too narrow, by our tests."], "values": {"bulk_modulus_GPa": 30.3, "shear_modulus_GPa": 15.4, "young_modulus_GPa": 39.5, "poisson_ratio": 0.28, "elastically_stable": true, "elastic_constants_GPa": {"C11": 59.9, "C12": 22.7, "C13": 16.9, "C33": 44.2, "C44": 13.3, "C14": -4.6}, "density_g_per_cm3": 4.23, "hydrostatic_bulk_modulus_GPa": 29.7, "bulk_modulus_bounds_GPa": [29.7, 30.8], "shear_modulus_bounds_GPa": [14.6, 16.2], "universal_anisotropy_index": 0.58, "bulk_over_shear_modulus": 1.96, "young_moduli_along_x_y_z_GPa": [45.7, 45.7, 37.3], "linear_compressibilities_along_x_y_z_per_TPa": [8.86, 8.86, 15.8], "longitudinal_sound_speed_km_per_s": 3.47, "transverse_sound_speed_km_per_s": 1.91, "mean_sound_speed_km_per_s": 2.13, "debye_temperature_K": 253, "minimum_lattice_thermal_conductivity_W_per_m_K": 0.65}, "structure": {"cell": {"a": 5.828, "c": 4.771}, "sites": [["Rb", "2d", "1/3", "2/3", 0.3018], ["Ge", "1a", 0, 0, 0], ["F", "6i", 0.1481, 0.8519, 0.7868]], "relaxed_in": "r²SCAN", "starting_structure": "a measured one from the Crystallography Open Database"}, "ground_state": {"method": "r²SCAN", "program": "dft", "energy_above_hull_meV_per_atom": 0, "magnetic_order": "none"}, "run_times": {"this_property": ["r²SCAN relaxation in a fixed cell for the elastic constants, 5 runs (9 atoms, 150 k-points): from 8 s (3 steps) to 26 s (4 steps) on 4 vCPUs, summing to 70 s."]}}